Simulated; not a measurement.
{"formula": "Sr3InAs3", "space_group": "Pnma", "property": "band gap under pressure", "method": {"name": "r²SCAN+rVV10, from cells of slightly less and more volume with the shape and atoms relaxed, at 0 K", "program": "dft", "known_error": "In our tests of r²SCAN on nine mostly stiff crystals without moments, the gap's dE/d ln V was on average 1.0 eV from the measured one and its dE/dP 7 meV per GPa, though a soft crystal's error per GPa can be many times that."}, "caution": "Some of these results are doubtful; see the notes after them.", "structure": {"cell": {"a": 13.039, "b": 4.442, "c": 14.126}, "sites": [["Sr", "4c", 0.0689, 0.25, 0.1069], ["Sr", "4c", 0.2733, 0.25, 0.2901], ["Sr", "4c", 0.3536, 0.25, 0.0014], ["In", "4c", 0.0562, 0.25, 0.7014], ["As", "4c", 0.0462, 0.25, 0.3562], ["As", "4c", 0.1008, 0.25, 0.8873], ["As", "4c", 0.2468, 0.25, 0.6253]], "relaxed_in": "r²SCAN+rVV10", "starting_structure": "a calculated one from the Alexandria database"}, "values": {"gap_slope_with_pressure_meV_per_GPa": null, "gap_slope_with_log_volume_eV": null, "least_direct_gap_slope_with_log_volume_eV": null, "hydrostatic_bulk_modulus_GPa": 41.6}, "ground_state": {"method": "r²SCAN+rVV10", "program": "dft", "energy_above_hull_meV_per_atom": 0, "band_gap_eV": 0.88, "magnetic_order": "none"}, "notes_on_the_results": {"notes": ["With 2% less and more volume (steps of 0.02 in ln V), and the shape and atoms relaxed, the pressure changes by +0.88 and −0.79 GPa, which is a bulk modulus of 41.6 GPa. Each 1% of volume changes a by 0.40%, b by 0.20% and c by 0.40%.", "The r²SCAN+rVV10 gap changes by +8 meV when squeezed and by −33 meV when stretched. Those make no single slope. The squeezed side alone gives a dE/d ln V of −0.41 eV and the stretched side −1.64, and neither counts as a result.", "The least direct gap changes by +8 meV when squeezed and by −33 meV when stretched. Those make no single slope. The squeezed side alone gives a dE/d ln V of −0.41 eV and the stretched side −1.64, and neither counts as a result.", "The remaining notes are on the crystal's structure and ground state.", "Learned potentials relaxed some other structures of this formula and put them higher, and DFT didn't calculate them, so one may still be lower.", "At its size, the gap in r²SCAN+rVV10 is typically 20 to 40% too narrow, by our tests, and can be under half the real one."]}, "run_times": {"this_property": ["r²SCAN+rVV10 relaxation in a fixed cell, 6 runs (28 atoms, 48 k-points): from 27 s (3 steps) to 78 s (4 steps) on 16 vCPUs, summing to 4.9 min.", "r²SCAN+rVV10 single point with band energies, 3 runs (28 atoms, 32 k-points, bands at 21 k-points): 17 to 24 s each on 16 vCPUs (AMD EPYC), summing to 61 s.", "Together these used 94 vCPU-minutes."]}}